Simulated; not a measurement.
{"formula": "CaCoP2O7", "space_group": "P2_1/c", "property": "orbital make-up of the electronic states", "method": {"name": "r²SCAN+U (U = 2.3 eV on Co), with Löwdin's projections of the states", "program": "our DFT code", "known_error": "In our tests on eleven compounds of Cr to Ni, VASP's U, which acts on other orbitals than our DFT code's, gave the d states 1 to 9 points more of the valence edge, in one made the lowest empty state another band's, and moved the d states' centre up by up to 0.4 eV and the anion's p down by up to 0.6 in the five where those were compared, while another choice of orbitals often changes a share by 10 to 60% of itself."}, "notes": ["Our DFT code projects the states on free atoms' orbitals, made orthogonal by Löwdin's method, and our own script averages over energy, so counts and shares are approximate.", "A shell's centre is the mean energy of the middle 80% of its filled states, over all its element's atoms, and its marks are the means around their 10% and 90% points. Its count includes its share of the bonds, so a formally empty shell has one too.", "What a shell has below the lowest energy that is counted, as in the 2s bands of N, O and F, is left out, so its count can be short.", "Energies are from the valence-band top, and states are counted down to −12 eV. A shell may have gaps between its marks, so its centre is a mean and needn't be a level. Weight in a distant band can pull a mark far out, and the centre too.", "The U lowers the filled states of the shell that it acts on and raises the empty ones, so these figures depend on its size.", "The shares of the highest filled and the lowest empty state are means over any states that are degenerate with them. Those within 0.3 eV can differ, since a flatter band nearby can outweigh that state.", "The rest of the states lies in shells that aren't named, such as most elements' outer s, or in no orbital, as between the atoms. Most metals' empty p shells aren't projected on, so their neighbours' counts and shares take in part of that weight.", "The empty d shell of Ca is projected on for the shares, and not for the counts.", "The d shell of Ca is wide enough to take in part of the neighbours' states, so its weight in the filled states can be too high.", "The remaining notes are on the crystal's structure and ground state.", "In our tests on oxides, the gap in r²SCAN with a U missed measured ones by 0.5 eV on average, and was about as often too wide as too narrow.", "r²SCAN+U can choose the wrong magnetic order, or give one to a crystal that really has none."], "caution": "The crystal's structure or ground state is in some doubt; see the notes after the results.", "structure": {"cell": {"a": 5.192, "b": 8.115, "c": 13.513, "beta": 111.69}, "sites": [["Ca", "4e", 0.0147, 0.184, 0.227], ["Co", "4e", 0.2829, 0.6424, 0.6019], ["P", "4e", 0.33, 0.2093, 0.0227], ["P", "4e", 0.4261, 0.0239, 0.6706], ["O", "4e", 0.1136, 0.1952, 0.9108], ["O", "4e", 0.198, 0.041, 0.7146], ["O", "4e", 0.2462, 0.1083, 0.1021], ["O", "4e", 0.3108, 0.6171, 0.7643], ["O", "4e", 0.3143, 0.1007, 0.5529], ["O", "4e", 0.3724, 0.6711, 0.4659], ["O", "4e", 0.5027, 0.6528, 0.1577]], "relaxed_in": "r²SCAN+U (U = 2.3 eV on Co)", "starting_structure": "a guess, made by putting other elements into another crystal's structure, and relaxing or resizing it with learned potentials"}, "values": {"filled_shells": {"Co 3d": {"electrons_per_atom": 7.2, "centre_eV": -2.3, "lower_mark_eV": -5.1, "upper_mark_eV": -0.2}, "P 3p": {"electrons_per_atom": 1.1, "centre_eV": -5.83, "lower_mark_eV": -9.0, "upper_mark_eV": -3.0}, "O 2p": {"electrons_per_atom": 5.1, "centre_eV": -3.45, "lower_mark_eV": -7.0, "upper_mark_eV": -1.1}}, "shares_within_0.3_eV_of_the_valence_band_top_percent": {"Co 3d": 68, "O 2p": 30, "the rest": 2}, "shares_within_0.3_eV_of_the_conduction_band_bottom_percent": {"Co 3d": 94, "O 2p": 3, "the rest": 2}, "shares_of_the_highest_filled_state_percent": {"Co 3d": 67, "O 2p": 31, "the rest": 2}, "shares_of_the_lowest_empty_state_percent": {"Co 3d": 94, "O 2p": 3, "P 3p": 1, "the rest": 2}}, "ground_state": {"method": "r²SCAN+U", "program": "our DFT code", "energy_above_hull_meV_per_atom": 0, "magnetic_order": "antiferromagnetic", "kind_of_order_is_decided_in_this_method": false}, "notes_on_the_results": {"notes": ["The remaining notes are on the crystal's structure and ground state.", "The magnetic order is undecided, since the lowest states are too close to rank with confidence.", "The electrons with a U may settle in several states, and this is the lowest that a search found in this cell."]}, "run_times": {"this_property": ["Our DFT code, r²SCAN+U single point with density of states, 2 runs (44 atoms, 45 k-points, 385-point k-mesh for the density of states, spin-polarised): 12 to 23 min each on 16 vCPUs.", "Of these, the runs added for the analysis of the shells (methods run: r²SCAN+U) used 3.1 vCPU-hours.", "Of these, the runs added for the analysis of the band edges (methods run: r²SCAN+U) used 6.1 vCPU-hours.", "A calculation may also rest on runs that weren't added for it."]}}